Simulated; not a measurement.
{"formula": "Rb2SnBi", "space_group": "Pbcm", "property": "orbital make-up of the electronic states", "method": {"name": "r²SCAN+rVV10, with Löwdin's projections of the states", "program": "our DFT code", "known_error": "In our tests on 61 crystals, our DFT code and VASP agreed within 0.05 eV on a centre and 1 point on a share nine times in ten, but another choice of orbitals often changes a share by 10 to 60% of itself, and typically moves a centre by 0.1 eV, or by 0.3 for an early metal's d and 0.7 for a metal's p."}, "notes": ["Our DFT code projects the states on free atoms' orbitals, made orthogonal by Löwdin's method, and our own script averages over energy, so counts and shares are approximate.", "A shell's centre is the mean energy of the middle 80% of its filled states, over all its element's atoms, and its marks are the means around their 10% and 90% points. Its count includes its share of the bonds, so a formally empty shell has one too.", "Energies are from the Fermi level, and states are counted down to −17 eV. A shell may have gaps between its marks, so its centre is a mean and needn't be a level. Weight in a distant band can pull a mark far out, and the centre too.", "Densities of states are of both spins, and are converged to about 5%, except beside narrow peaks and in dips. Those at the Fermi level are averaged over about 0.1 eV, so beside a steep edge they take in its tail.", "The empty d shell of Rb isn't projected on, though those of Ca, Sr and Ba are. So the other atoms' figures take in part of that weight, and can read up to about a fifth higher than they would beside one of those three.", "The rest of the states lies in shells that aren't named, such as most elements' outer s, or in no orbital, as between the atoms. Most metals' empty p shells aren't projected on, so their neighbours' counts and shares take in part of that weight.", "These states are calculated without spin–orbit coupling, which would split Bi 6p, Rb 4p and Sn 5p."], "caution": "The crystal's structure or ground state is in some doubt; see the notes after the results.", "structure": {"cell": {"a": 7.053, "b": 13.772, "c": 6.552}, "sites": [["Rb", "4d", 0.1134, 0.1634, 0.25], ["Rb", "4d", 0.336, 0.4883, 0.25], ["Sn", "4c", 0.5948, 0.25, 0], ["Bi", "4d", 0.166, 0.8893, 0.25]], "relaxed_in": "r²SCAN+rVV10", "starting_structure": "a calculated one, made by putting other elements into a structure from the Materials Project or the Crystallography Open Database and relaxing it with the learned potential PET-OMat"}, "values": {"filled_shells": {"Rb 4p": {"electrons_per_atom": 6.0, "centre_eV": -13.08, "lower_mark_eV": -13.3, "upper_mark_eV": -12.9}, "Sn 5s": {"electrons_per_atom": 1.7, "centre_eV": -7.08, "lower_mark_eV": -9.5, "upper_mark_eV": -3.4}, "Sn 5p": {"electrons_per_atom": 2.7, "centre_eV": -2.54, "lower_mark_eV": null, "upper_mark_eV": -1.0}, "Bi 6s": {"electrons_per_atom": 1.8, "centre_eV": -10.99, "lower_mark_eV": -11.7, "upper_mark_eV": -8.3}, "Bi 6p": {"electrons_per_atom": 4.0, "centre_eV": -2.19, "lower_mark_eV": -4.9, "upper_mark_eV": -1.2}}, "states_at_the_fermi_level_per_eV_per_atom": 0.2, "mean_states_per_eV_per_atom_in_ranges_from_the_fermi_level": {"−1.5 to 0 eV": 0.27, "−0.3 to 0 eV": 0.092, "0 to 0.3 eV": 0.31, "0 to 1.5 eV": 0.52}, "shares_at_the_fermi_level_percent": {"Sn 5p": 53, "Bi 6p": 19, "Sn 5s": 6, "Bi 6s": 1, "the rest": 21}, "states_at_the_fermi_level_per_eV_per_atom_of_its_element": {"Sn 5s": 0.046, "Sn 5p": 0.42, "Bi 6s": 0.007, "Bi 6p": 0.15}}, "ground_state": {"method": "r²SCAN+rVV10", "program": "our DFT code", "energy_above_hull_meV_per_atom": 0, "magnetic_order": "none"}, "notes_on_the_results": {"notes": ["Part of Sn 5p lies far down, among the s bands, which pull its lower mark down to −7.3 eV, so that isn't given as a value.", "Within 1.5 eV of the Fermi level the density of states, per eV and atom and averaged over about 0.1 eV, is highest (1.02) at the lower end of that range. Within 1.5 eV of the Fermi level it is lowest (0.086) at −0.30 eV.", "The remaining notes are on the crystal's structure and ground state.", "The ground state's bands, in r²SCAN+rVV10, touch or overlap only slightly, and that functional can close a real gap."]}, "run_times": {"this_property": ["Our DFT code, r²SCAN+rVV10 single point with density of states (16 atoms, 90 k-points, 500-point k-mesh for the density of states): 39 s on 16 vCPUs (AMD EPYC)."]}}